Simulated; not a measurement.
{"material": "amorphous SiO₂/largely crystalline HfO₂ with an oxide layer of 50% Li and 50% Ti", "family": "dipole layers between amorphous silica and largely crystalline hafnia", "design": {"dopant": "Li", "codopant": "Ti", "share": 50}, "added_cations_1e14_per_cm2": {"Li": 3.63, "Ti": 3.63}, "method": "Learned potentials made this structure. NEP89 quenched the two films, and PET-MAD relaxed them, and then, with every mass set to 25 u, melted the middle of the stack at 5000 K, held it at 3200 K for 4.5 ps, cooled it to 1400 K in 9 ps and then to 100 K, and relaxed it. r²SCAN at 500 eV (PAW, Γ point, dipole correction) then relaxed it for up to 12 steps, towards 0.12 eV/Å. Atoms tagged 0 stayed where the potentials put them, and those tagged 2 moved as one body. The undoped stacks' and crystalline oxides' values were calculated beforehand in the DFT code, with the same PAW files. A threshold shift is the vacuum step of a blank, which is the same stack with a layer of HfO₂, less this stack's.", "check_against_measurements": "This method missed its check: for six elements, differences between mean shifts were 0.32 V off, where 0.25 was allowed and predicting no change gives 0.44. That supports a large change's direction, and not its size. The other quantities are unchecked. No measured shift was compared for Li. Measured with Ti alone, in other stacks: about +0.25 V for 1 nm of its oxide (Maeng et al., Applied Physics Letters 96, 082905, 2010).", "limits": "There is no silicon channel, gate metal or fixed charge, and the layer was put at the interface by hand. The potentials have no explicit long-range electrostatics. PET-MAD's energies favour large dipoles more than r²SCAN's do, so it probably exaggerates differences between layers. The slab's free faces can set its gap. The melt's height is fixed by an assumed volume for each oxide, which the added thickness mostly repeats.", "note": "This is one small glass. Its step scatters from glass to glass by 0.6 to 1.2 V, depending on the layer, so only the mean of many is a prediction. A state's shares are as the DFT code divides it among the atoms, and another division would give other shares.", "zero_of_the_shifts": "The blank only adds HfO₂ to HfO₂, which should shift nothing, yet its vacuum step lies 0.26 ± 0.05 V from that of the stack with no layer, for an unknown cause. So the zero of these shifts is unsure by about that much, and those from the blank were mostly more negative than the measured ones.", "threshold_shift_of_all_cells_V": {"mean": -0.652, "standard_error": 0.075, "cells": 128, "mean_from_the_stack_with_no_layer": -0.387}, "r2SCAN": {"vacuum_step_hafnia_less_silica_eV": -1.312, "slab_gap_eV": 3.282, "highest_filled_state_shares": {"Si": 0.0, "O": 0.94, "Hf": 0.05, "Li": 0.0, "Ti": 0.0}, "lowest_empty_state_shares": {"Si": 0.01, "O": 0.2, "Hf": 0.01, "Li": 0.0, "Ti": 0.78}, "threshold_shift_V": -0.382, "largest_force_left_eV_per_angstrom": 0.067, "dopants": {"Li": {"effective_coordination_number": 3.21, "oxygen_bond_angstrom": 1.968, "share_of_its_oxygens_on_Si": 0.5, "share_of_its_oxygens_on_Hf": 0.5}, "Ti": {"effective_coordination_number": 3.66, "oxygen_bond_angstrom": 1.834, "share_of_its_oxygens_on_Si": 0.53, "share_of_its_oxygens_on_Hf": 0.33}}, "Si_O_Si_bridges": 41, "oxygens_on_one_Si": 14, "O_O_bonds": 0}, "structure_from_the_learned_potentials": {"cell_angstrom": [10.5, 10.5, 28.0], "elements": "Si O O O O O Si O O O O O Si Si O Si O O O Si O O O Si O Si Si Si O O Si Si O Si Si Si O O O Si Si O Si O O Si O O O O O Si O Si O O O O Si O Si O Si O O O O O O O O O O O O O O O Hf Hf O O O O O Hf Hf Hf Hf O O O O O O O Hf O Hf Hf O Hf O Hf Hf O O O O O Hf O O O O O O Hf O O O Hf O O Hf Hf O Hf O O Hf O Hf Hf O Hf O O O O O O Hf Hf Li O Li Li O Ti Li O O Ti O O Ti O O Ti O O", "tags": "110111110011111110000100100001110110001000001000001010101010001011100111111222121221212111212211212222212221112112122112121111122212212211122211111111111111111111", "positions_angstrom": [[9.624, 3.066, 11.319], [1.556, 8.623, 12.413], [5.498, 1.942, 7.721], [5.901, 4.752, 12.001], [8.714, 2.404, 12.464], [3.491, 7.918, 9.812], [2.488, 6.741, 9.36], [2.948, 3.626, 12.281], [8.62, 5.064, 6.622], [3.021, 6.167, 7.928], [3.728, 1.151, 12.522], [5.885, 1.988, 11.308], [4.892, 8.409, 10.445], [4.623, 1.002, 11.18], [1.052, 5.786, 16.117], [9.646, 3.005, 15.526], [7.644, 6.601, 11.784], [2.45, 4.68, 5.718], [6.457, 4.384, 7.95], [3.416, 8.642, 6.182], [3.221, 0.674, 7.361], [8.248, 6.041, 9.126], [1.993, 8.897, 6.978], [6.089, 3.212, 6.899], [8.066, 5.538, 15.489], [8.752, 9.887, 7.244], [2.376, 6.126, 6.413], [6.188, 8.374, 7.733], [5.011, 3.895, 5.896], [3.827, 1.592, 9.846], [0.825, 0.775, 14.508], [2.799, 2.266, 13.261], [9.232, 0.253, 5.944], [8.641, 5.903, 10.695], [9.864, 8.84, 15.04], [0.744, 7.982, 7.505], [3.233, 3.182, 7.714], [9.786, 8.64, 7.416], [1.08, 7.488, 9.025], [7.53, 5.58, 7.737], [8.826, 3.444, 6.523], [0.48, 1.343, 7.561], [0.002, 1.269, 6.002], [3.533, 9.895, 5.152], [0.421, 1.958, 15.584], [3.462, 3.5, 6.115], [7.404, 2.807, 6.051], [4.726, 8.61, 7.116], [8.807, 0.345, 8.563], [3.287, 2.171, 5.208], [3.527, 8.245, 15.109], [3.953, 1.818, 8.263], [0.504, 3.868, 11.588], [2.821, 0.724, 5.755], [2.403, 5.499, 10.445], [9.991, 2.781, 5.595], [4.818, 9.913, 11.032], [9.069, 2.975, 8.065], [6.154, 6.312, 12.389], [6.768, 6.92, 7.315], [9.789, 1.638, 8.622], [0.836, 6.633, 6.575], [1.821, 4.732, 11.794], [7.237, 9.408, 7.07], [1.305, 1.601, 13.18], [10.082, 1.992, 10.162], [8.587, 4.275, 10.887], [3.229, 7.18, 5.501], [1.272, 0.677, 5.241], [10.055, 6.601, 11.053], [5.837, 6.674, 13.932], [6.073, 8.465, 9.334], [6.567, 0.041, 17.128], [8.985, 5.211, 19.167], [9.355, 1.899, 19.011], [10.118, 5.307, 22.799], [2.061, 5.313, 22.838], [7.629, 3.565, 21.03], [2.761, 1.778, 16.758], [0.913, 0.057, 22.419], [8.332, 8.795, 15.462], [10.155, 3.557, 20.841], [2.062, 8.806, 22.838], [3.761, 8.919, 19.184], [4.863, 5.319, 22.78], [10.436, 10.378, 18.761], [3.493, 8.812, 21.304], [10.479, 3.734, 18.754], [2.64, 5.105, 17.315], [1.092, 8.624, 18.603], [4.864, 1.818, 22.782], [0.585, 8.652, 16.081], [10.155, 7.059, 20.842], [4.904, 7.064, 20.821], [1.497, 0.476, 17.75], [6.841, 3.511, 17.361], [8.746, 5.315, 21.326], [6.268, 8.724, 18.849], [8.746, 1.815, 21.326], [0.913, 7.06, 22.42], [7.631, 7.067, 21.03], [6.154, 0.067, 22.413], [4.863, 8.816, 22.778], [2.417, 9.083, 16.911], [0.915, 3.558, 22.42], [2.375, 0.059, 21.02], [4.903, 3.562, 20.825], [3.906, 0.075, 17.033], [1.611, 3.253, 17.69], [3.721, 5.214, 19.115], [6.156, 3.566, 22.413], [9.546, 3.942, 16.936], [9.023, 8.763, 19.208], [7.303, 5.316, 22.843], [3.8, 1.796, 19.119], [2.378, 3.562, 21.023], [10.118, 8.815, 22.798], [7.754, 8.842, 17.394], [3.378, 7.167, 17.368], [2.065, 1.808, 22.838], [6.36, 1.725, 19.028], [6.156, 7.066, 22.41], [6.142, 7.084, 16.856], [1.079, 5.482, 18.787], [4.941, 7.153, 18.717], [7.64, 5.363, 17.471], [9.076, 10.464, 17.358], [3.494, 1.811, 21.306], [7.306, 1.818, 22.848], [7.627, 0.068, 21.032], [5.231, 3.473, 18.741], [7.303, 8.818, 22.844], [3.494, 5.314, 21.306], [5.095, 0.05, 18.7], [2.375, 7.062, 21.019], [8.745, 8.817, 21.324], [6.18, 5.443, 18.87], [10.0, 4.154, 14.427], [3.824, 5.459, 15.49], [4.902, 0.065, 20.825], [10.123, 1.808, 22.794], [10.154, 0.055, 20.839], [10.371, 7.074, 18.777], [7.756, 1.615, 17.463], [2.901, 9.405, 13.702], [5.172, 7.325, 11.579], [4.785, 3.651, 15.18], [2.268, 6.311, 14.704], [9.022, 7.001, 17.307], [0.51, 7.323, 12.482], [4.536, 3.92, 11.091], [2.137, 0.123, 15.212], [8.35, 2.1, 15.593], [4.795, 6.975, 15.432], [10.191, 10.182, 14.16], [10.023, 7.393, 14.124], [9.817, 5.762, 15.311], [6.171, 2.924, 13.978], [3.178, 2.568, 14.789], [6.887, 3.084, 12.5], [4.059, 3.436, 17.079], [1.644, 5.871, 12.927]]}, "structure_after_r2SCAN": {"cell_angstrom": [10.5, 10.5, 28.0], "elements": "Si O O O O O Si O O O O O Si Si O Si O O O Si O O O Si O Si Si Si O O Si Si O Si Si Si O O O Si Si O Si O O Si O O O O O Si O Si O O O O Si O Si O Si O O O O O O O O O O O O O O O Hf Hf O O O O O Hf Hf Hf Hf O O O O O O O Hf O Hf Hf O Hf O Hf Hf O O O O O Hf O O O O O O Hf O O O Hf O O Hf Hf O Hf O O Hf O Hf Hf O Hf O O O O O O Hf Hf Li O Li Li O Ti Li O O Ti O O Ti O O Ti O O", "tags": "110111110011111110000100100001110110001000001000001010101010001011100111111222121221212111212211212222212221112112122112121111122212212211122211111111111111111111", "positions_angstrom": [[9.714, 3.069, 11.305], [1.716, 8.612, 12.305], [5.498, 1.942, 7.721], [6.016, 4.717, 12.011], [8.814, 2.413, 12.464], [3.525, 7.939, 9.793], [2.514, 6.768, 9.348], [3.062, 3.615, 12.197], [8.62, 5.064, 6.622], [3.021, 6.167, 7.928], [3.838, 1.14, 12.498], [5.962, 1.99, 11.247], [4.932, 8.386, 10.439], [4.713, 0.978, 11.153], [1.232, 5.776, 16.036], [9.832, 2.964, 15.408], [7.719, 6.608, 11.717], [2.45, 4.68, 5.718], [6.457, 4.384, 7.95], [3.416, 8.642, 6.182], [3.221, 0.674, 7.361], [8.283, 6.034, 9.103], [1.993, 8.897, 6.978], [6.089, 3.212, 6.899], [8.252, 5.455, 15.329], [8.752, 9.887, 7.244], [2.376, 6.126, 6.413], [6.188, 8.374, 7.733], [5.011, 3.895, 5.896], [3.871, 1.552, 9.84], [0.976, 0.737, 14.402], [2.894, 2.266, 13.184], [9.232, 0.253, 5.944], [8.725, 5.898, 10.653], [10.023, 8.818, 14.925], [0.744, 7.982, 7.505], [3.233, 3.182, 7.714], [9.786, 8.64, 7.416], [1.104, 7.511, 9.023], [7.53, 5.58, 7.737], [8.826, 3.444, 6.523], [0.48, 1.343, 7.561], [0.002, 1.269, 6.002], [3.533, 9.895, 5.152], [0.58, 1.89, 15.505], [3.462, 3.5, 6.115], [7.404, 2.807, 6.051], [4.726, 8.61, 7.116], [8.807, 0.345, 8.563], [3.287, 2.171, 5.208], [3.618, 8.17, 14.987], [3.953, 1.818, 8.263], [0.607, 3.853, 11.54], [2.821, 0.724, 5.755], [2.454, 5.514, 10.409], [9.991, 2.781, 5.595], [4.901, 9.883, 11.051], [9.069, 2.975, 8.065], [6.25, 6.291, 12.336], [6.768, 6.92, 7.315], [9.789, 1.638, 8.622], [0.836, 6.633, 6.575], [1.919, 4.719, 11.748], [7.237, 9.408, 7.07], [1.406, 1.6, 13.082], [10.123, 1.982, 10.151], [8.686, 4.275, 10.862], [3.229, 7.18, 5.501], [1.272, 0.677, 5.241], [10.143, 6.58, 10.998], [5.988, 6.69, 13.872], [6.104, 8.462, 9.329], [6.758, -0.041, 16.986], [9.189, 5.15, 19.02], [9.553, 1.819, 18.864], [10.335, 5.226, 22.65], [2.278, 5.232, 22.689], [7.846, 3.484, 20.881], [2.946, 1.716, 16.647], [1.13, -0.024, 22.27], [8.485, 8.74, 15.326], [10.373, 3.476, 20.693], [2.28, 8.726, 22.69], [3.965, 8.85, 19.034], [5.08, 5.238, 22.631], [10.624, 10.291, 18.612], [3.711, 8.731, 21.155], [10.671, 3.664, 18.62], [2.829, 5.036, 17.197], [1.292, 8.535, 18.461], [5.082, 1.737, 22.633], [0.737, 8.651, 15.974], [10.372, 6.978, 20.693], [5.121, 6.983, 20.673], [1.692, 0.405, 17.632], [7.039, 3.44, 17.234], [8.963, 5.234, 21.177], [6.475, 8.655, 18.726], [8.963, 1.734, 21.177], [1.131, 6.979, 22.272], [7.848, 6.986, 20.882], [6.371, -0.014, 22.265], [5.08, 8.735, 22.629], [2.6, 9.027, 16.786], [1.132, 3.478, 22.272], [2.592, -0.022, 20.872], [5.12, 3.481, 20.677], [4.099, 0.006, 16.881], [1.797, 3.19, 17.557], [3.931, 5.141, 18.971], [6.373, 3.485, 22.264], [9.733, 3.898, 16.813], [9.228, 8.662, 19.049], [7.52, 5.236, 22.694], [4.004, 1.721, 18.968], [2.595, 3.481, 20.875], [10.336, 8.734, 22.649], [7.938, 8.761, 17.256], [3.595, 7.095, 17.236], [2.282, 1.727, 22.689], [6.565, 1.648, 18.885], [6.373, 6.986, 22.262], [6.33, 7.012, 16.735], [1.285, 5.398, 18.677], [5.158, 7.081, 18.579], [7.829, 5.281, 17.323], [9.262, 10.383, 17.216], [3.712, 1.73, 21.158], [7.523, 1.737, 22.699], [7.845, -0.013, 20.883], [5.439, 3.404, 18.598], [7.52, 8.737, 22.695], [3.711, 5.233, 21.157], [5.293, -0.025, 18.548], [2.592, 6.981, 20.87], [8.963, 8.736, 21.176], [6.393, 5.372, 18.739], [10.239, 4.116, 14.335], [3.98, 5.408, 15.351], [5.119, -0.016, 20.676], [10.34, 1.728, 22.646], [10.371, -0.026, 20.69], [10.575, 6.986, 18.618], [7.949, 1.533, 17.322], [3.054, 9.375, 13.591], [5.214, 7.247, 11.521], [4.891, 3.626, 15.067], [2.425, 6.324, 14.613], [9.239, 6.904, 17.125], [0.654, 7.32, 12.384], [4.703, 3.838, 11.064], [2.305, 0.087, 15.07], [8.531, 2.066, 15.464], [4.919, 6.936, 15.353], [10.332, 10.159, 14.041], [10.202, 7.379, 14.024], [10.005, 5.736, 15.205], [6.253, 2.811, 13.944], [3.27, 2.583, 14.705], [6.984, 3.04, 12.485], [4.257, 3.378, 16.947], [1.747, 5.855, 12.884]]}, "run_times": ["melt and quench of 2 cells with the learned potential PET-MAD, 64 runs (162 atoms): 2,114 to 5,623 s each on 4 vCPUs (AMD EPYC, Intel Xeon).", "r²SCAN relaxation, 128 runs (162 atoms): 72 to 1,006 s each on 16 vCPUs (AMD EPYC, Intel Xeon).", "HSE06 single point, 4 runs (162 atoms): 407 to 1,090 s each on 16 vCPUs (AMD EPYC, Intel Xeon)."]}